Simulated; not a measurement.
{"series": "Permittivity and gap: rutile TiO₂ with 2 La for Ti and 1 O vacancy in 8 formula units, in the lowest arrangement found, as a (hkl) film at +2% biaxial strain", "what_changes": "the film's plane", "about": "These values are gathered from the members' own records, and the series may have further members that aren't given here. A pair of members is compared in the methods that have both. The methods disagree on it if two put it in opposite orders, each by more than any stated margin, and it's otherwise too close to tell if one is within that margin. Signs are counted likewise. A percentage is null where the mean size is within the margin. Agreement between methods doesn't show that they're right.", "quantities": [{"quantity": "1000 over the static permittivity normal to the film", "methods_and_checks": ["DFT in VASP at 0 K, in small ordered cells, from structures that the learned potential PET-MAD proposed. Each functional has its own relaxations. A ferroelectric cell's permittivity is that of one frozen domain. So a dopant or strain that makes it more polar can lower it here, and yet raise it at room temperature, by bringing the Curie point nearer. No such permittivity has a check against measurements. Of the checks against measurements that bear on such cells, r²SCAN+rVV10 passed 1 and missed 4, as the members' records say. It missed the check of changes with doping and alloying. A doped cell is one arrangement in one shape of cell, either of which can decide the sign of a change. Undoped rutile TiO₂ is much too soft here. Its permittivity in r²SCAN+rVV10 is about 270 along a and 440 along c, against a measured 90 and 167 at room temperature, and 115 and 251 at 4 K (Samara and Peercy). So it probably turns polar too readily with strain or dopants. In PBEsol even the stress-free crystal distorts, by its vibration at (½, ½, ¼), which the real one doesn't."], "members": [{"member": "(001)", "note": "By formal charges, its ions' shifts give a polarisation in µC/cm² of 6.5 in r²SCAN+rVV10, 6.5 in PBEsol and 5.8 in the LDA. Its own record lists a doubt.", "r²SCAN+rVV10": 34.2, "PBEsol": 30.1, "LDA": 32.8}, {"member": "(110)", "note": "By formal charges, its ions' shifts give a polarisation in µC/cm² of 11.4 in r²SCAN+rVV10, 9.1 in PBEsol and 10.2 in the LDA. Its own record lists a doubt.", "r²SCAN+rVV10": 71.4, "PBEsol": 71.6, "LDA": 74.0}], "agreement": {"margin": 0.7, "all methods": {"on_each_member's_sign": {"agree": 2, "disagree": 0}, "on_each_pair's_order": {"agree": 1, "disagree": 0}}, "PBEsol against r²SCAN+rVV10": {"on_each_member's_sign": {"agree": 2, "disagree": 0}, "on_each_pair's_order": {"agree": 1, "disagree": 0}, "mean_difference": -1.95, "mean_absolute_difference_as_percent_of_the_mean_size": 4.1, "mean_absolute_difference_in_changes_between_members_as_percent_of_their_mean_size": 11.6}, "LDA against r²SCAN+rVV10": {"on_each_member's_sign": {"agree": 2, "disagree": 0}, "on_each_pair's_order": {"agree": 1, "disagree": 0}, "mean_difference": 0.6, "mean_absolute_difference_as_percent_of_the_mean_size": 3.8, "mean_absolute_difference_in_changes_between_members_as_percent_of_their_mean_size": 10.8}}}, {"quantity": "1000 over the mean static permittivity", "methods_and_checks": ["DFT in VASP at 0 K, in small ordered cells, from structures that the learned potential PET-MAD proposed. Each functional has its own relaxations. A ferroelectric cell's permittivity is that of one frozen domain. So a dopant or strain that makes it more polar can lower it here, and yet raise it at room temperature, by bringing the Curie point nearer. No such permittivity has a check against measurements. Of the checks against measurements that bear on such cells, r²SCAN+rVV10 passed 1 and missed 4, as the members' records say. It missed the check of changes with doping and alloying. A doped cell is one arrangement in one shape of cell, either of which can decide the sign of a change. Undoped rutile TiO₂ is much too soft here. Its permittivity in r²SCAN+rVV10 is about 270 along a and 440 along c, against a measured 90 and 167 at room temperature, and 115 and 251 at 4 K (Samara and Peercy). So it probably turns polar too readily with strain or dopants. In PBEsol even the stress-free crystal distorts, by its vibration at (½, ½, ¼), which the real one doesn't."], "members": [{"member": "(001)", "note": "By formal charges, its ions' shifts give a polarisation in µC/cm² of 6.5 in r²SCAN+rVV10, 6.5 in PBEsol and 5.8 in the LDA. Its own record lists a doubt.", "r²SCAN+rVV10": 33.9, "PBEsol": 30.8, "LDA": 36.1}, {"member": "(110)", "note": "By formal charges, its ions' shifts give a polarisation in µC/cm² of 11.4 in r²SCAN+rVV10, 9.1 in PBEsol and 10.2 in the LDA. Its own record lists a doubt.", "r²SCAN+rVV10": 34.5, "PBEsol": 33.4, "LDA": 38.1}], "agreement": {"margin": 0.5, "all methods": {"on_each_member's_sign": {"agree": 2, "disagree": 0}, "on_each_pair's_order": {"agree": 1, "disagree": 0}}, "PBEsol against r²SCAN+rVV10": {"on_each_member's_sign": {"agree": 2, "disagree": 0}, "on_each_pair's_order": {"agree": 1, "disagree": 0}, "mean_difference": -2.1, "mean_absolute_difference_as_percent_of_the_mean_size": 6.1, "mean_absolute_difference_in_changes_between_members_as_percent_of_their_mean_size": 333.3}, "LDA against r²SCAN+rVV10": {"on_each_member's_sign": {"agree": 2, "disagree": 0}, "on_each_pair's_order": {"agree": 1, "disagree": 0}, "mean_difference": 2.9, "mean_absolute_difference_as_percent_of_the_mean_size": 8.5, "mean_absolute_difference_in_changes_between_members_as_percent_of_their_mean_size": 233.3}}}, {"quantity": "the permittivity between fields of ±1 MV/cm normal to the film", "methods_and_checks": ["DFT in VASP at 0 K, in small ordered cells, from structures that the learned potential PET-MAD proposed. Each functional has its own relaxations. Of the checks against measurements that bear on such cells, r²SCAN+rVV10 passed none and missed 1, as the members' records say. A doped cell is one arrangement in one shape of cell, either of which can decide the sign of a change."], "members": [{"member": "(001)", "note": "Its own record lists a doubt.", "r²SCAN+rVV10": 29.4, "PBEsol": 33.2, "LDA": 30.5}, {"member": "(110)", "note": "Its own record lists a doubt.", "r²SCAN+rVV10": 14.0, "PBEsol": 14.0, "LDA": 13.5}], "agreement": {"margin": 0.9, "all methods": {"on_each_member's_sign": {"agree": 2, "disagree": 0}, "on_each_pair's_order": {"agree": 1, "disagree": 0}}, "PBEsol against r²SCAN+rVV10": {"on_each_member's_sign": {"agree": 2, "disagree": 0}, "on_each_pair's_order": {"agree": 1, "disagree": 0}, "mean_difference": 1.9, "mean_absolute_difference_as_percent_of_the_mean_size": 8.8, "mean_absolute_difference_in_changes_between_members_as_percent_of_their_mean_size": 24.7}, "LDA against r²SCAN+rVV10": {"on_each_member's_sign": {"agree": 2, "disagree": 0}, "on_each_pair's_order": {"agree": 1, "disagree": 0}, "mean_difference": 0.3, "mean_absolute_difference_as_percent_of_the_mean_size": 3.7, "mean_absolute_difference_in_changes_between_members_as_percent_of_their_mean_size": 10.4}}}, {"quantity": "the gap, in eV", "methods_and_checks": ["DFT in VASP at 0 K, in small ordered cells, from structures that the learned potential PET-MAD proposed. Each functional has its own relaxations, but for the hybrids and any G₀W₀, which are on the r²SCAN+rVV10 structures. Of the checks against measurements that bear on such cells, HSE06 passed 1 and missed none, as the members' records say. A doped cell is one arrangement in one shape of cell, either of which can decide the sign of a change."], "members": [{"member": "(001)", "note": "Its own record lists a doubt.", "r²SCAN+rVV10": 3.02, "PBEsol": 2.6, "LDA": 2.62, "HSE06": 4.27, "dielectric-dependent hybrid": 4.48}, {"member": "(110)", "note": "Its own record lists a doubt.", "r²SCAN+rVV10": 2.96, "PBEsol": 2.61, "LDA": 2.59, "HSE06": 4.21, "dielectric-dependent hybrid": 4.42}], "agreement": {"margin": 0.02, "all methods": {"on_each_member's_sign": {"agree": 2, "disagree": 0}, "on_each_pair's_order": {"agree": 0, "disagree": 0, "too_close_to_tell": 1}}, "PBEsol against r²SCAN+rVV10": {"on_each_member's_sign": {"agree": 2, "disagree": 0}, "on_each_pair's_order": {"agree": 0, "disagree": 0, "too_close_to_tell": 1}, "mean_difference": -0.385, "mean_absolute_difference_as_percent_of_the_mean_size": 12.9, "mean_absolute_difference_in_changes_between_members_as_percent_of_their_mean_size": 116.7}, "LDA against r²SCAN+rVV10": {"on_each_member's_sign": {"agree": 2, "disagree": 0}, "on_each_pair's_order": {"agree": 1, "disagree": 0}, "mean_difference": -0.385, "mean_absolute_difference_as_percent_of_the_mean_size": 12.9, "mean_absolute_difference_in_changes_between_members_as_percent_of_their_mean_size": 50.0}, "HSE06 against r²SCAN+rVV10": {"on_each_member's_sign": {"agree": 2, "disagree": 0}, "on_each_pair's_order": {"agree": 1, "disagree": 0}, "mean_difference": 1.25, "mean_absolute_difference_as_percent_of_the_mean_size": 41.8, "mean_absolute_difference_in_changes_between_members_as_percent_of_their_mean_size": 0.0}, "dielectric-dependent hybrid against r²SCAN+rVV10": {"on_each_member's_sign": {"agree": 2, "disagree": 0}, "on_each_pair's_order": {"agree": 1, "disagree": 0}, "mean_difference": 1.46, "mean_absolute_difference_as_percent_of_the_mean_size": 48.8, "mean_absolute_difference_in_changes_between_members_as_percent_of_their_mean_size": 0.0}}}]}